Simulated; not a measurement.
{"formula": "CrIr5", "space_group": "Cmmm", "property": "plasma frequency and Fermi velocity", "method": {"name": "r²SCAN", "program": "The DFT code and BoltzTraP2 26.3.1", "known_error": "In our tests on 28 metals, its plasma frequencies missed the measured ones by 13% in the median and were mostly too high, most of all in the magnets Fe and FeSn, at 1.7 and 2.6 times the measured."}, "notes": ["BoltzTraP2 interpolated the bands from 7298 irreducible k-points. The sums over the Fermi surface are at 300 K, without spin–orbit coupling. The plasma frequency is Drude's, unscreened. All electrons are taken to have one mean free path λ, which isn't calculated. Correlations that make electrons heavier are left out.", "These are the figures of the magnetic order that is given, and can change much with that order.", "The remaining notes are on the crystal's structure and ground state.", "r²SCAN puts the magnetic metals Cr, Fe and Co too low in energy beside many of their compounds, so one that has been made can seem unstable, most of all where that element is among its competing phases.", "r²SCAN can give a metal moments that are too large, or that the real one lacks, and can choose the wrong order."], "structure": {"cell": {"a": 3.816, "b": 11.463, "c": 3.821}, "sites": [["Cr", "2a", 0, 0, 0], ["Ir", "2c", 0.5, 0, 0.5], ["Ir", "4i", 0, 0.3367, 0], ["Ir", "4j", 0, 0.1656, 0.5]], "relaxed_in": "r²SCAN", "starting_structure": "a calculated one from the Alexandria database"}, "values": {"plasma_frequency_eV": 7.27, "rms_fermi_velocity_1e5_m_per_s": 6.21, "resistivity_times_mean_free_path_1e-16_ohm_m2": 6.22, "lowest_plasma_frequency_eV": 6.41, "highest_plasma_frequency_eV": 7.7, "resistivity_times_mean_free_path_along_best_axis_1e-16_ohm_m2": 5.61, "resistivity_times_mean_free_path_along_worst_axis_1e-16_ohm_m2": 7.69, "spin_polarisation_of_current_percent": 40}, "ground_state": {"method": "r²SCAN", "program": "dft", "energy_above_hull_meV_per_atom": 22, "magnetic_order": "ferromagnetic"}, "notes_on_the_results": {"notes": ["The plasma frequency is 7.70 eV along c, 7.62 along a and 6.41 along b, with a root mean square of 7.27.", "The resistivity times λ is 5.61 × 10⁻¹⁶ Ω m² along c, 5.76 along a and 7.69 along b, with a harmonic mean of 6.22.", "The mean plasma frequency is 6.09 eV for the majority spin and 3.97 eV for the minority spin, which add in squares. In these sums the two spins have 0.46 and 0.27 states per eV and atom, with root-mean-square velocities of 6.57 and 5.56 × 10⁵ m/s. With one relaxation time, the current's spin polarisation is 40%, in favour of the majority spin."]}, "run_times": {"this_property": ["r²SCAN single point with band energies, 23 runs (6 atoms, 1,280 k-points, spin-polarised): from 11 s (bands at 320 k-points) to 24 s (bands at 663 k-points) on 16 vCPUs (AMD EPYC), summing to 7.0 min.", "BoltzTraP2, band interpolation and Boltzmann transport, 4 runs (6 atoms): from 21 s (17 bands, 156 irreducible k-points) to 68 s (18 bands, 2,621 irreducible k-points) on 4 vCPUs (AMD EPYC), summing to 2.4 min.", "BoltzTraP2, band interpolation and Boltzmann transport (6 atoms, 18 bands, 7,298 irreducible k-points): 4.1 min on 32 vCPUs (Intel Xeon).", "Together these used 4.2 vCPU-hours."]}}